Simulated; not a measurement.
{"formula": "BaGa2Si2O8", "space_group": "C2/c", "property": "relaxed structure and ground state", "method": {"name": "RPBE", "program": "dft", "in_general": "The crystal is relaxed with density functional theory in a plane-wave PAW code, using RPBE, a GGA functional, with spin. DFT starts from a learned potential's guess (PET-MAD or PET-OMat) where that lies near the starting structure, and from the starting structure too where the guess goes far. A few collinear magnetic orders are tried wherever a moment survives, and the relaxation keeps the starting symmetry unless such an order lowers it. All this is at 0 K, for perfectly ordered crystals, without zero-point energy, spin–orbit coupling, a Hubbard U or long-range dispersion forces."}, "structure": {"cell": {"a": 13.797, "b": 13.537, "c": 8.93, "beta": 100.69}, "sites": [["Ba", "8f", 0.1854, 0.2517, 0.2147], ["Ga", "8f", 0.0759, 0.1251, 0.5376], ["Ga", "8f", 0.1301, 0.4344, 0.8876], ["Si", "8f", 0.0764, 0.362, 0.5231], ["Si", "8f", 0.1437, 0.0714, 0.9065], ["O", "8f", 0.0444, 0.3672, 0.9918], ["O", "8f", 0.0606, 0.122, 0.9946], ["O", "8f", 0.1077, 0.2505, 0.4703], ["O", "8f", 0.116, 0.4308, 0.3938], ["O", "8f", 0.1322, 0.049, 0.4028], ["O", "8f", 0.1364, 0.3829, 0.697], ["O", "8f", 0.1445, 0.1174, 0.7362], ["O", "8f", 0.2491, 0.1157, 0.0056]], "relaxed_in": "RPBE", "starting_structure": "a measured one from the Crystallography Open Database", "before_relaxation": {"space_group": "C2/c", "cell": {"a": 13.468, "b": 13.212, "c": 8.726, "beta": 100.88}, "sites": [["Ba", "8f", 0.1848, 0.2497, 0.2153], ["Ga", "8f", 0.0763, 0.1245, 0.5335], ["Ga", "8f", 0.1311, 0.4343, 0.8858], ["Si", "8f", 0.0763, 0.3628, 0.5206], ["Si", "8f", 0.144, 0.0694, 0.9024], ["O", "8f", 0.0448, 0.3687, 0.9911], ["O", "8f", 0.0597, 0.1175, 0.9943], ["O", "8f", 0.1061, 0.2502, 0.4688], ["O", "8f", 0.1159, 0.4308, 0.3897], ["O", "8f", 0.1349, 0.0521, 0.398], ["O", "8f", 0.1383, 0.3838, 0.6954], ["O", "8f", 0.1434, 0.1179, 0.7317], ["O", "8f", 0.2499, 0.1159, 0.0041]]}}, "values": {"volume_Å3_per_atom": 15.76, "density_g_per_cm3": 3.74, "formation_energy_eV_per_atom": -2.403, "band_gap_eV": 4.03, "least_direct_gap_eV": 4.05, "magnetic_order": "none"}, "measured": ["Measured at an unlisted temperature: a = 13.468 Å, b = 13.212 Å, c = 8.726 Å and β = 100.88° (Kroll et al., Acta Crystallographica B 34, 359, 1978; COD 2106371). The relaxed volume is 7.5% larger. In the measured cell, the relaxed fractional coordinates put every atom within 0.08 Å of its measured place."], "notes_on_the_results": {"notes": ["Relaxed BaGa₂Si₂O₈: space group C2/c, 52 atoms in the primitive cell, 15.76 Å³ per atom, 3.74 g/cm³", "Neighbours: Ba has 9 O at 2.70 to 3.37 Å [1 more O at 3.62 Å]. Ga1 and Ga2 have 4 O at 1.84 to 1.89 Å [GaO₄ tetrahedron, angles 98 to 118°]. Si1 and Si2 have 4 O at 1.64 to 1.67 Å [SiO₄ tetrahedron, angles 100 to 116°]. O1, O2, O3 and O7 have 1 Si at 1.65 to 1.66 Å, 1 Ga at 1.85 to 1.88 Å (Si–O–Ga 130 to 145°) and 1 Ba at 2.70 to 2.96 Å. O4, O5 and O6 have 1 Si at 1.64 to 1.65 Å, 1 Ga at 1.84 to 1.86 Å (Si–O–Ga 126 to 146°) and 1 Ba at 3.04 to 3.37 Å. O8 has 1 Si at 1.67 Å, 1 Ga at 1.89 Å (Si–O–Ga 138°) and 2 Ba at 2.87 and 2.93 Å. The shortest Ga–Si distance is 3.12 Å, Ba–Si 3.64 Å, Ba–Ga 3.80 Å and Ga–Ga 3.96 Å.", "Formation energy: −2.403 eV per atom, from bcc Ba (space group Im-3m), α-Ga (space group Cmce), Si (space group Fd-3m) and O₂ molecules.", "Magnetism: no moments survive from a start with parallel spins.", "Band gap (RPBE): 4.03 eV, indirect, from the zone-boundary point k = (1, 0, 0) to Γ. The least direct gap is 4.05 eV, at Γ. Here k is in the reciprocal axes of the conventional cell."]}, "run_times": {"this_calculation": ["The learned potential PET-MAD, first guess at the structure, which DFT may not use (52 atoms): 23 s on 4 vCPUs (AMD EPYC).", "RPBE single point, 2 runs (52 atoms): 21 s (18 k-points, spin-polarised) and 21 s (54 k-points) on 16 vCPUs (Intel Xeon).", "RPBE relaxation (52 atoms, 18 k-points, 6 steps): 20 s on 16 vCPUs (Intel Xeon).", "RPBE single point with band energies, 2 runs (52 atoms, 12 k-points): 23 s (bands at 49 k-points) and 23 s (bands at 21 k-points) on 16 vCPUs (AMD EPYC).", "Together these used 30 vCPU-minutes."]}}